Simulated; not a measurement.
{"property": "hyperfine couplings of a paramagnetic defect, as ESR and ENDOR would see them", "host": "bixbyite In₂O₃", "formula": "In2O3", "defect": "Mo on a site of In next to a vacancy of In", "symbol": "Mo_In–v_In", "charge": 1, "spin_S": "1/2", "lies_on": "site 1 of In's 2 kinds (6 O at a mean 2.18 Å in the crystal) and site 2 of In's 2 kinds (6 O at a mean 2.19 Å in the crystal)", "method": "Every coupling is calculated by DFT, and not measured, in the plane-wave PAW program VASP 6.6.1 (a patched build), with the tensors as in Szász, Hornos, Marsman and Gali (Phys. Rev. B 88, 075202). Each is under its method's name: the screened hybrid HSE06; DD-PBE0, an unscreened hybrid with a share of 1/ε∞ = 0.232 of exact exchange (with ε∞ from r²SCAN in our DFT code); the meta-GGA r²SCAN; or the GGA PBEsol. With less exact exchange a trapped carrier tends to spread further. The cell has 160 sites, on r²SCAN's lattice from our DFT code, with the Γ point alone, a cutoff of 400 eV and the PAW files In_d, Mo_sv_GW and O. The starting structure and the spin came from an earlier search over sites, shapes and spins, in r²SCAN and HSE06 in our DFT code. HSE06 relaxed it at that spin, aiming at forces under 0.05 eV/Å. Each method was then made self-consistent at that one structure and spin, from HSE06's orbitals. The contact term includes VASP's perturbative term for the core's polarisation at Mo and O, which VASP finds with a GGA's potential in every method. It leaves out the frozen core's polarisation at In. The calculation is scalar-relativistic, with no spin–orbit coupling, and so has no g shift and no orbital term. It has no vibrations either. Nuclear spins, moments and abundances are from EasySpin's table, after Stone (IAEA INDC(NDS)-0658 and 0650).", "lab_check": "For nuclei other than transition-metal guests' own, the method passed its check against 73 measured couplings of 45 centres: HSE06's median error in a coupling's size was 7%, with 65 within 30%. DD-PBE0's was 7%, r²SCAN's 10% and PBEsol's 19%. HSE06's median error in 16 measured quadrupole couplings' sizes was 8%, and 58 of 71 centres had the point group of their source's model. Signs weren't checked, and many of the measured values were read from abstracts or from others' tables. Another 8 measured centres have no finished calculation.", "known_error": "In tests in HSE06 on a few centres, the largest coupling of the atom with the most spin changed by up to 7% in a cell twice as large (5 centres, in SiC, AlN, Si₃N₄ and HfO₂), by up to 3% with a higher cutoff and finer grids (9 centres), and by under 1% when relaxed further (10). In the first two of those tests, weaker couplings changed by up to 11% and 6%. All of those were at the Γ point. For five more centres in smaller cells of InGaZnO₄, In₂O₃ and ZnO, three of them at a mean-value point, the higher cutoff and finer grids changed none by over 4%. In narrower gaps the spin reaches further, and the errors are larger: for Se⁺ in Si, in PBEsol, 512 sites on a mesh changed the nearest Si's coupling by about 20%, and a weaker one by over a factor of two. Each PAW file was tested on a few small radicals or free ions, against all-electron X2C in PySCF in the same functional, with the coupling's operator by our own code. Each isotope below has VASP's error in a for the worst test with s-like spin, and for the worst with pure p or d spin, whose a comes from polarisation alone, where there was such a test. Those errors are percentages of the all-electron HSE06 value, and a positive one lies on the side away from zero. With p or d spin, much of r²SCAN's and PBEsol's difference from HSE06 in a is this error in the core's treatment, so b and the atoms' spins compare the functionals more fairly. The field gradients weren't tested in that way. Quadrupole couplings of B, Zn, Ga, Ge and In may be somewhat off. Searching 61 defects again, with three times the random moves, found a lower state at 7 of their 183 stable charges (4%).", "definitions": "Couplings are for H = S·A·I, with the state's whole spin S, and include the sign of the isotope's magnetic moment. The isotropic part a is the contact term. The axial part b is half of the dipolar principal value of largest size, so an axial tensor has a + 2b along its axis and a − b across it. At g = 2, 28.0 MHz splits a line by 1 mT. Vzz is the electric field gradient's principal value of largest size, and η is |Vxx − Vyy|/|Vzz|. In the methods other than HSE06, b and Vzz are from the principal values whose axes lie nearest to HSE06's. An atom's spin is the net spin, in electrons, of all the space that is nearer to it than to any other atom, so a vacancy's is shared among its neighbours. The parts by angular momentum are those within its PAW sphere, which misses much of a diffuse orbital and can take in some of a neighbour's. Places are in Å from the defect's middle. They and the axes are in the Cartesian frame of the primitive cell below. A small v is a vacancy.", "notes": ["In the search this charge was never the lowest, at any Fermi level in the gap, so it would be seen only out of equilibrium, as after light or irradiation."], "structure_in_HSE06": {"in_words": "One Mo lies on a 6-fold site of In, with 6 O at 1.75 to 2.20 Å. A 6-fold site of In is empty, 3.37 Å from the Mo.", "atoms_as_element_x_y_z_spin": ["Mo 1.13 -0.04 -1.25 0.00", "O 0.70 1.17 -0.06 0.00", "O 2.63 -0.74 -0.39 0.00", "O 0.23 -1.47 -0.34 0.00", "O 2.47 0.80 -2.37 0.00", "O 0.44 -1.10 -2.77 0.00", "O -0.09 1.37 -2.41 0.00", "O -2.55 1.14 -0.29 0.00", "O -2.72 -1.35 2.37 0.89", "O 0.31 -1.09 2.80 0.00", "O -2.29 1.61 2.74 0.02"]}, "spin_on_all_atoms_by_element": {"HSE06": {"In": -0.02, "Mo": 0.0, "O": 1.02}, "DD-PBE0": {"In": -0.02, "Mo": 0.0, "O": 1.02}, "r²SCAN": {"In": -0.02, "Mo": 0.0, "O": 1.02}, "PBEsol": {"In": -0.02, "Mo": 0.0, "O": 1.02}}, "isotopes": {"⁹⁵Mo": {"I": "5/2", "γ/2π_MHz/T": -2.788, "Q_barn": -0.022, "natural_abundance_percent": 15.92, "tests_on_radicals": {"with pure d spin": {"all_electron_a_in_HSE06_MHz": 182, "VASP's_error_percent": {"HSE06": -7, "r²SCAN": -14, "PBEsol": -7}}}}, "¹⁷O": {"I": "5/2", "γ/2π_MHz/T": -5.774, "Q_barn": -0.0256, "natural_abundance_percent": 0.038, "tests_on_radicals": {"with s-like spin": {"all_electron_a_in_HSE06_MHz": -275, "VASP's_error_percent": {"HSE06": 3, "r²SCAN": 15, "PBEsol": 6}}, "with pure p spin": {"all_electron_a_in_HSE06_MHz": -58.8, "VASP's_error_percent": {"HSE06": 5, "r²SCAN": 69, "PBEsol": 19}}, "VASP's_error_in_b_in_HSE06_percent": 2}}, "¹¹⁵In": {"I": "9/2", "γ/2π_MHz/T": 9.386, "Q_barn": 0.77, "natural_abundance_percent": 95.71, "tests_on_radicals": {"with s-like spin": {"all_electron_a_in_HSE06_MHz": 3007, "VASP's_error_percent": {"HSE06": -3, "r²SCAN": 0, "PBEsol": 1}}, "with pure p spin": {"all_electron_a_in_HSE06_MHz": -489, "VASP's_error_percent": {"HSE06": -3, "r²SCAN": 2, "PBEsol": -2}}, "VASP's_error_in_b_in_HSE06_percent": 0}}}, "about_the_shells": "No symmetry was imposed on the runs. The approximate point group has those of the crystal's operations that keep the nearby atoms within 0.07 Å (0.2 Å in a flexible network, if its bonds match), and the main spins and their couplings within 15%, in HSE06 or on a mesh if one was run. Spins and tensors are averaged over it, since the supercell and its k-point often have less symmetry than the defect. Where they split like nuclei by more than that, the group found is too low. A shell is the nuclei of one element that lie about as far from the defect's middle and whose principal values match within about 5% of the largest, by symmetry or by chance. Its values are their mean, and its place, neighbours and axis are those of one of them. Only the defect's own atoms, those with the most spin and the most strongly coupled are given, and none that lies nearly as close to the defect's image in the next cell. The values are for one frozen structure, whose spin can be gathered on fewer atoms than ESR finds. A real centre that hops or tunnels between like distortions shows their average, and one on another of the host's sites may differ.", "approximate_point_group": "C1", "shells": [{"nucleus": "⁹⁵Mo", "count": 1, "role": "the defect's own", "place_Å": "1.13 -0.04 -1.25", "from_the_nearest_atom_with_the_most_spin_Å": 5.45, "neighbours": "6 O at 1.75 to 2.20 Å", "spin_on_each_atom": {"HSE06": 0.0, "DD-PBE0": 0.0, "r²SCAN": 0.0, "PBEsol": 0.0}, "isotropic_a_MHz": {"HSE06": 0.01, "DD-PBE0": 0.01, "r²SCAN": 0.03, "PBEsol": 0.06}, "core's_part_of_a_in_HSE06_MHz": 0.0, "axial_b_MHz": {"HSE06": -0.03, "DD-PBE0": -0.03, "r²SCAN": -0.03, "PBEsol": -0.02}, "principal_values_in_HSE06_MHz": [0.04, -0.04, 0.04], "quadrupole_coupling_eQVzz/h_MHz": {"HSE06": -6.92, "DD-PBE0": -6.9, "r²SCAN": -6.65, "PBEsol": -6.61}, "η_in_HSE06": 0.37}, {"nucleus": "¹⁷O", "count": 1, "role": "the one with the most spin in HSE06", "place_Å": "-2.72 -1.35 2.37", "neighbours": "3 In at 2.16 to 2.30 Å", "spin_on_each_atom": {"HSE06": 0.891, "DD-PBE0": 0.884, "r²SCAN": 0.794, "PBEsol": 0.626}, "spin_in_its_sphere_in_HSE06": {"s": 0.012, "p": 0.704}, "isotropic_a_MHz": {"HSE06": -44.7, "DD-PBE0": -43.0, "r²SCAN": -90.1, "PBEsol": -20.9}, "core's_part_of_a_in_HSE06_MHz": 111, "axial_b_MHz": {"HSE06": -129, "DD-PBE0": -128, "r²SCAN": -117, "PBEsol": -89.8}, "principal_values_in_HSE06_MHz": [-302, 84.5, 83.9], "axis_of_b_in_HSE06": "-0.23 -0.69 0.69", "quadrupole_coupling_eQVzz/h_MHz": {"HSE06": -14.3, "DD-PBE0": -14.2, "r²SCAN": -12.4, "PBEsol": -8.46}, "η_in_HSE06": 0.18}, {"nucleus": "¹¹⁵In", "count": 1, "place_Å": "-1.06 -2.48 3.50", "from_the_nearest_atom_with_the_most_spin_Å": 2.3, "neighbours": "6 O at 2.07 to 2.30 Å", "spin_on_each_atom": {"HSE06": -0.006, "DD-PBE0": -0.006, "r²SCAN": -0.006, "PBEsol": -0.005}, "spin_in_its_sphere_in_HSE06": {"s": -0.006, "p": -0.005, "d": 0.002}, "isotropic_a_MHz": {"HSE06": -147, "DD-PBE0": -146, "r²SCAN": -167, "PBEsol": -137}, "axial_b_MHz": {"HSE06": -1.83, "DD-PBE0": -1.89, "r²SCAN": -2.39, "PBEsol": -2.16}, "principal_values_in_HSE06_MHz": [-150, -146, -144], "axis_of_b_in_HSE06": "0.97 0.22 -0.04", "quadrupole_coupling_eQVzz/h_MHz": {"HSE06": 106, "DD-PBE0": 106, "r²SCAN": 97.0, "PBEsol": 89.4}, "η_in_HSE06": 0.54}, {"nucleus": "¹¹⁵In", "count": 1, "place_Å": "-3.72 -2.87 1.21", "from_the_nearest_atom_with_the_most_spin_Å": 2.16, "neighbours": "6 O at 2.11 to 2.22 Å", "spin_on_each_atom": {"HSE06": -0.006, "DD-PBE0": -0.006, "r²SCAN": -0.006, "PBEsol": -0.005}, "spin_in_its_sphere_in_HSE06": {"s": -0.005, "p": -0.007, "d": 0.001}, "isotropic_a_MHz": {"HSE06": -123, "DD-PBE0": -122, "r²SCAN": -132, "PBEsol": -131}, "axial_b_MHz": {"HSE06": -2.01, "DD-PBE0": -1.97, "r²SCAN": -2.14, "PBEsol": -1.62}, "principal_values_in_HSE06_MHz": [-128, -123, -120], "axis_of_b_in_HSE06": "0.71 0.45 0.55", "quadrupole_coupling_eQVzz/h_MHz": {"HSE06": -108, "DD-PBE0": -107, "r²SCAN": -100, "PBEsol": -101}, "η_in_HSE06": 0.54}, {"nucleus": "¹¹⁵In", "count": 1, "place_Å": "-3.35 0.17 3.85", "from_the_nearest_atom_with_the_most_spin_Å": 2.22, "neighbours": "6 O at 2.11 to 2.27 Å", "spin_on_each_atom": {"HSE06": -0.006, "DD-PBE0": -0.006, "r²SCAN": -0.007, "PBEsol": -0.006}, "spin_in_its_sphere_in_HSE06": {"s": -0.003, "p": -0.006, "d": -0.001}, "isotropic_a_MHz": {"HSE06": -73.1, "DD-PBE0": -72.3, "r²SCAN": -80.6, "PBEsol": -93.6}, "axial_b_MHz": {"HSE06": -2.57, "DD-PBE0": -2.53, "r²SCAN": -2.74, "PBEsol": -2.37}, "principal_values_in_HSE06_MHz": [-78.3, -71.4, -69.8], "axis_of_b_in_HSE06": "-0.35 0.74 0.57", "quadrupole_coupling_eQVzz/h_MHz": {"HSE06": 188, "DD-PBE0": 186, "r²SCAN": 167, "PBEsol": 150}, "η_in_HSE06": 0.98}, {"nucleus": "¹⁷O", "count": 1, "place_Å": "-2.48 -3.98 2.69", "from_the_nearest_atom_with_the_most_spin_Å": 2.66, "neighbours": "4 In at 2.16 to 2.22 Å", "spin_on_each_atom": {"HSE06": 0.056, "DD-PBE0": 0.058, "r²SCAN": 0.075, "PBEsol": 0.092}, "spin_in_its_sphere_in_HSE06": {"s": 0.001, "p": 0.052}, "isotropic_a_MHz": {"HSE06": -6.82, "DD-PBE0": -6.49, "r²SCAN": -8.91, "PBEsol": -1.91}, "core's_part_of_a_in_HSE06_MHz": 8.52, "axial_b_MHz": {"HSE06": -10.3, "DD-PBE0": -10.6, "r²SCAN": -13.2, "PBEsol": -14.9}, "principal_values_in_HSE06_MHz": [-27.4, 3.65, 3.31], "axis_of_b_in_HSE06": "-0.16 0.99 0.03", "quadrupole_coupling_eQVzz/h_MHz": {"HSE06": -1.4, "DD-PBE0": -1.41, "r²SCAN": -1.53, "PBEsol": -1.42}, "η_in_HSE06": 0.93}, {"nucleus": "¹¹⁵In", "count": 1, "place_Å": "-1.12 0.04 6.35", "from_the_nearest_atom_with_the_most_spin_Å": 4.51, "neighbours": "6 O at 2.15 to 2.20 Å", "spin_on_each_atom": {"HSE06": 0.0, "DD-PBE0": 0.0, "r²SCAN": 0.0, "PBEsol": 0.001}, "spin_in_its_sphere_in_HSE06": {"s": -0.001, "d": 0.001}, "isotropic_a_MHz": {"HSE06": -21.0, "DD-PBE0": -21.2, "r²SCAN": -33.3, "PBEsol": -40.1}, "axial_b_MHz": {"HSE06": 1.09, "DD-PBE0": 1.14, "r²SCAN": 1.45, "PBEsol": 1.91}, "principal_values_in_HSE06_MHz": [-22.3, -22.0, -18.9], "axis_of_b_in_HSE06": "0.30 0.71 0.64", "quadrupole_coupling_eQVzz/h_MHz": {"HSE06": 145, "DD-PBE0": 145, "r²SCAN": 136, "PBEsol": 139}, "η_in_HSE06": 0.15}, {"nucleus": "¹¹⁵In", "count": 1, "place_Å": "-1.14 -5.04 1.27", "from_the_nearest_atom_with_the_most_spin_Å": 4.16, "neighbours": "6 O at 2.13 to 2.22 Å", "spin_on_each_atom": {"HSE06": 0.0, "DD-PBE0": 0.0, "r²SCAN": 0.0, "PBEsol": 0.001}, "spin_in_its_sphere_in_HSE06": {"s": -0.001, "d": 0.001}, "isotropic_a_MHz": {"HSE06": -17.6, "DD-PBE0": -17.7, "r²SCAN": -24.8, "PBEsol": -28.0}, "axial_b_MHz": {"HSE06": 0.71, "DD-PBE0": 0.76, "r²SCAN": 0.94, "PBEsol": 1.25}, "principal_values_in_HSE06_MHz": [-18.4, -18.2, -16.2], "axis_of_b_in_HSE06": "0.71 -0.29 -0.64", "quadrupole_coupling_eQVzz/h_MHz": {"HSE06": 166, "DD-PBE0": 166, "r²SCAN": 156, "PBEsol": 159}, "η_in_HSE06": 0.5}], "agreement_between_methods": {"about": "Each is against HSE06. The overlap is 1 − Σ|s − s′|/Σ(|s| + |s′|) over all atoms, and is 1 where their spins are the same. The counts and the mean are over the shells above that have a principal value of 5 MHz or more in HSE06, and the mean is of the changes' sizes, in the principal value whose axis lies nearest to that of HSE06's largest. DD-PBE0 has nearly HSE06's share of exact exchange in this host, so their agreement is little test.", "DD-PBE0": {"overlap_of_the_atoms'_spins": 0.99, "shells_with_the_same_sign_of_a": "7 of 7", "same_strongest_shell": true, "mean_change_in_the_largest_principal_value_percent": 1}, "r²SCAN": {"overlap_of_the_atoms'_spins": 0.9, "shells_with_the_same_sign_of_a": "7 of 7", "same_strongest_shell": true, "mean_change_in_the_largest_principal_value_percent": 24}, "PBEsol": {"overlap_of_the_atoms'_spins": 0.74, "shells_with_the_same_sign_of_a": "7 of 7", "same_strongest_shell": true, "mean_change_in_the_largest_principal_value_percent": 34}}, "host_crystal": {"space_group": "Ia-3", "primitive_cell_Å": ["5.0785 5.0785 5.0785", "5.0785 -5.0785 -5.0785", "-5.0785 5.0785 -5.0785"], "supercell_matrix": [[-1, 1, 0], [-1, -1, -2], [-1, -2, -1]], "nearest_image_Å": 14.4}, "run_times": ["a rough start in PBEsol or PBEsol+U, an HSE06 relaxation, and the couplings in HSE06 and then in the three other methods, in VASP (159 atoms): 13,078 s on 32 vCPUs (Intel Xeon)."]}